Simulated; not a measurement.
{"formula": "Y2SnGe", "space_group": "P2_1/m", "property": "plasma frequency and Fermi velocity", "method": {"name": "r²SCAN", "program": "The DFT code and BoltzTraP2 26.3.1", "known_error": "In our tests on 28 metals, its plasma frequencies missed the measured ones by 13% in the median and were mostly too high, most of all in the magnets Fe and FeSn, at 1.7 and 2.6 times the measured."}, "notes": ["BoltzTraP2 interpolated the bands from 293 irreducible k-points. The sums over the Fermi surface are at 300 K, without spin–orbit coupling. The plasma frequency is Drude's, unscreened. All electrons are taken to have one mean free path λ, which isn't calculated. Correlations that make electrons heavier are left out."], "values": {"plasma_frequency_eV": 3.52, "rms_fermi_velocity_1e5_m_per_s": 5.2, "resistivity_times_mean_free_path_1e-16_ohm_m2": 21.3, "lowest_plasma_frequency_eV": 1.77, "highest_plasma_frequency_eV": 5.26, "resistivity_times_mean_free_path_along_best_axis_1e-16_ohm_m2": 9.41, "resistivity_times_mean_free_path_along_worst_axis_1e-16_ohm_m2": 82.0}, "structure": {"cell": {"a": 5.998, "b": 4.094, "c": 8.629, "beta": 108.25}, "sites": [["Y", "2e", 0.1924, 0.25, 0.422], ["Y", "2e", 0.72, 0.25, 0.94], ["Sn", "2e", 0.6182, 0.25, 0.2926], ["Ge", "2e", 0.1115, 0.25, 0.797]], "relaxed_in": "r²SCAN", "starting_structure": "a calculated one from the Alexandria database"}, "ground_state": {"method": "r²SCAN", "program": "dft", "energy_above_hull_meV_per_atom": 16, "magnetic_order": "none"}, "notes_on_the_results": {"notes": ["The plasma frequency is 5.26 eV along b, 2.51 at 13° from a and 1.77 at 13° from the normal to the ab plane, with a root mean square of 3.52. On their own k-mesh, these sums have 0.44 states per eV and atom at the Fermi level.", "The resistivity times λ is 9.41 × 10⁻¹⁶ Ω m² along b, 44.0 at 13° from a and 82.0 at 13° from the normal to the ab plane, with a harmonic mean of 21.3."]}, "run_times": {"this_property": ["r²SCAN single point with band energies, 3 runs (8 atoms, 240 k-points): from 8 s (bands at 110 k-points) to 15 s (bands at 320 k-points) on 16 vCPUs (AMD EPYC), summing to 34 s.", "BoltzTraP2, band interpolation and Boltzmann transport, 2 runs (8 atoms, 5 bands): 2 s (110 irreducible k-points) and 3 s (293 irreducible k-points) on 4 vCPUs (AMD EPYC).", "Together these used 9.4 vCPU-minutes."]}}